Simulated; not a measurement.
{"formula": "Sc2FeAg", "space_group": "P4/mmm", "property": "electron–phonon coupling and superconductivity", "method": {"name": "An attempt at harmonic phonons and their coupling to the electrons by linear response in r²SCAN, without spin–orbit coupling, and then at the isotropic Eliashberg equations, with an assumed μ* of 0.13, the conventional value (arXiv:cond-mat/9604124), which we take at the phonons' root mean square energy", "program": "dft", "known_error": "In our tests on 39 superconductors it gave 0.3 to 5.5 times the measured transition temperature, and typically 1.3 times, on 20 its λ was typically 1.5 times the value inferred from experiment, and a few metals that hardly superconduct, or don't, got transitions of up to 12 K."}, "notes": ["The remaining notes are on the crystal's structure and ground state.", "r²SCAN puts the magnetic metals Cr, Fe and Co too low in energy beside many of their compounds, so one that has been made can seem unstable, most of all where that element is among its competing phases.", "r²SCAN can give a metal moments that are too large, or that the real one lacks, and can choose the wrong order."], "caution": "Some of these results are doubtful; see the notes after them.", "structure": {"cell": {"a": 3.235, "c": 6.927}, "sites": [["Sc", "2g", 0, 0, 0.2232], ["Fe", "1c", 0.5, 0.5, 0], ["Ag", "1d", 0.5, 0.5, 0.5]], "relaxed_in": "r²SCAN", "starting_structure": "a calculated one from the Alexandria database"}, "values": {"electron_phonon_coupling_lambda": null, "superconducting_temperature_K": null}, "ground_state": {"method": "r²SCAN", "program": "dft", "energy_above_hull_meV_per_atom": 76, "magnetic_order": "ferromagnetic"}, "notes_on_the_results": {"notes": ["No value is given. The ground state has moments, which a run in PBEsol didn't keep, and this calculation is of the crystal without them.", "The run's numbers follow all the same. They may be far off.", "The DFT code relaxed the crystal again in r²SCAN, where its volume is 4.0% smaller and its cell's proportions change by 5%. Linear response gave its harmonic phonons and their coupling to the electrons, on a mesh that stands for a supercell 12 Å wide. The electrons' smearing of 0.4 eV, with which the phonons were calculated, can hide a weak charge-density wave. For the sums over the Fermi surface, the phonons and their coupling were interpolated onto a much denser mesh.", "Coupling: λ = 0.23, with 0.49 states per eV per atom at r²SCAN's Fermi level. The phonons that couple have a logarithmic mean of 14.0 meV and a root mean square of 19.1 meV, so λ⟨ω²⟩ = 83 meV². That product goes inversely as the mass of the atoms that move, so it weighs light atoms most, and compares the strength of scattering only between crystals of like masses. The highest phonon is 36.8 meV.", "Phonons under 12.5 meV give half of λ. By wavevector, the 37% of the zone that couples most strongly gives half. The three lowest of the 12 branches give 48%. By the atoms that move, Sc gives 0.09, Fe gives 0.04 and Ag gives 0.10.", "Transition: the isotropic Eliashberg equations give none down to 0.1 K with an assumed repulsion of μ* = 0.13, or even 0.10.", "The coupling makes the electrons 1 + λ = 1.23 times as heavy, and with that their heat capacity over the temperature is γ = 5.64 mJ/(mol K²) per formula unit. The bands alone give a plasma energy of E = 4.7 eV and a Fermi speed of v = 0.55 × 10⁶ m/s, in the mean over directions. With no isotropic transition, no gap, penetration depth or coherence length is given.", "With an eighth of the points on the mesh for the Fermi surface, λ comes out within 1%. The full mesh's density of states is within 3% of the converged one. The phonons' own mesh wasn't refined. At q = (0, 0, 0.5), q = (0.5, 0, 0), q = (0.5, 0, 0.5) and q = (0.5, 0.5, 0) in the reciprocal axes of the cell that is given, where a distortion would double the primitive cell, the phonons are merely interpolated, so an instability there could be missed."]}, "run_times": {"this_property": ["r²SCAN single point (4 atoms, 128 k-points): 3 s on 4 vCPUs (AMD EPYC).", "r²SCAN relaxation (4 atoms, 512 k-points, 7 steps): 7 s on 4 vCPUs (AMD EPYC).", "r²SCAN relaxation (4 atoms, 3,072 k-points, 4 steps): 10 s on 16 vCPUs (Intel Xeon).", "r²SCAN DFPT electron–phonon coupling with its ground state, Boltzmann resistivity and Eliashberg equations (4 atoms, 486 k-points, 18-point q-mesh, 18,000-point fine k- and q-mesh): 16 min on 16 vCPUs (AMD EPYC).", "Together these used 4.2 vCPU-hours."]}}